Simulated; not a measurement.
{"formula": "BaRh5As3", "space_group": "Cmcm", "property": "orbital make-up of the electronic states", "method": {"name": "r²SCAN, with Löwdin's projections of the states", "program": "our DFT code", "known_error": "In our tests on 61 crystals, our DFT code and VASP agreed within 0.05 eV on a centre and 1 point on a share nine times in ten, but another choice of orbitals often changes a share by 10 to 60% of itself, and typically moves a centre by 0.1 eV, or by 0.3 for an early metal's d and 0.7 for a metal's p."}, "notes": ["Our DFT code projects the states on free atoms' orbitals, made orthogonal by Löwdin's method, and our own script averages over energy, so counts and shares are approximate.", "A shell's centre is the mean energy of the middle 80% of its filled states, over all its element's atoms, and its marks are the means around their 10% and 90% points. Its count includes its share of the bonds, so a formally empty shell has one too.", "Energies are from the Fermi level, and states are counted down to −12 eV, or −17 for Ba 5p, As 4s and As 4p. A shell may have gaps between its marks, so its centre is a mean and needn't be a level. Weight in a distant band can pull a mark far out, and the centre too.", "Densities of states are of both spins, and are converged to about 5%, except beside narrow peaks and in dips. Those at the Fermi level are averaged over about 0.1 eV, so beside a steep edge they take in its tail.", "The rest of the states lies in shells that aren't named, such as most elements' outer s, or in no orbital, as between the atoms. Most metals' empty p shells aren't projected on, so their neighbours' counts and shares take in part of that weight.", "The empty d shell of Ba is projected on for the shares, and not for the counts.", "The d shell of Ba is wide enough to take in part of the neighbours' states, so its weight at the Fermi level can be too high.", "These states are calculated without spin–orbit coupling, which would split Ba 5p."], "structure": {"cell": {"a": 3.995, "b": 12.687, "c": 12.641}, "sites": [["Ba", "4c", 0, 0.1637, 0.25], ["Rh", "4a", 0, 0, 0], ["Rh", "8f", 0, 0.2004, 0.5683], ["Rh", "8f", 0, 0.4413, 0.1396], ["As", "4c", 0, 0.8947, 0.25], ["As", "8f", 0, 0.3838, 0.5407]], "relaxed_in": "r²SCAN", "starting_structure": "a calculated one from the Alexandria database"}, "values": {"filled_shells": {"Ba 5p": {"electrons_per_atom": 6.0, "centre_eV": -13.37, "lower_mark_eV": -13.9, "upper_mark_eV": -12.0}, "Rh 4d": {"electrons_per_atom": 8.3, "centre_eV": -2.59, "lower_mark_eV": -5.2, "upper_mark_eV": -0.8}, "As 4s": {"electrons_per_atom": 1.6, "centre_eV": -12.04, "lower_mark_eV": -13.4, "upper_mark_eV": -7.2}, "As 4p": {"electrons_per_atom": 3.5, "centre_eV": -4.47, "lower_mark_eV": -6.4, "upper_mark_eV": -1.3}}, "states_at_the_fermi_level_per_eV_per_atom": 0.45, "mean_states_per_eV_per_atom_in_ranges_from_the_fermi_level": {"−1.5 to 0 eV": 1.04, "−0.3 to 0 eV": 0.5, "0 to 0.3 eV": 0.46, "0 to 1.5 eV": 0.47}, "shares_at_the_fermi_level_percent": {"Rh 4d": 71, "As 4p": 18, "Ba 5d": 4, "As 4s": 1, "the rest": 5}, "states_at_the_fermi_level_per_eV_per_atom_of_its_element": {"Ba 5d": 0.18, "Rh 4d": 0.57, "As 4s": 0.02, "As 4p": 0.24}}, "ground_state": {"method": "r²SCAN", "program": "our DFT code", "energy_above_hull_meV_per_atom": 14, "magnetic_order": "none"}, "notes_on_the_results": {"notes": ["Within 1.5 eV of the Fermi level the density of states, per eV and atom and averaged over about 0.1 eV, is highest (1.78) at −1.30 eV. Within 1.5 eV of the Fermi level it is lowest (0.37) at +0.60 eV."]}, "run_times": {"this_property": ["Our DFT code, r²SCAN single point with density of states, 2 runs (18 atoms, 243 k-points, 1,734-point k-mesh for the density of states): 1.7 to 3.2 min each on 16 vCPUs (Intel Xeon).", "Of these, the runs added for the analysis of the shells (methods run: r²SCAN) used 27 vCPU-minutes.", "Of these, the runs added for the analysis of the Fermi level (methods run: r²SCAN) used 51 vCPU-minutes.", "A calculation may also rest on runs that weren't added for it."]}}